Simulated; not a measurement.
{"step": "Si–H–Si → Si–Si + H on a nearby anion, in a cell of charge +1", "site": "a vacancy of O", "place": "5.6 Å into the amorphous SiO₂ from interface 1, the Si face, (0001), of 4H-SiC under nitrided SiO₂", "stack": "nitrided SiO₂ on the polar faces of 4H-SiC", "series": ["the reactions of one O vacancy (at O260, a vacancy of O) in a stack of nitrided SiO₂ on the polar faces of 4H-SiC, by the reagent", "the step Si–H–Si → Si–Si + H on a nearby anion, in a cell of charge +1, at the O vacancy of amorphous SiO₂ in a stack of nitrided SiO₂ on the polar faces of 4H-SiC, by its depth at interface 1, the Si face, (0001), of 4H-SiC under nitrided SiO₂"], "model": "The clean cell has 283 atoms and is 11.1 × 11.1 Å in the plane. It repeats 15 Å of 4H-SiC and 12 Å of amorphous SiO₂, with no vacuum. In the plane the 4H-SiC has r²SCAN's lattice constant (a = 3.078 Å). The film is one small, fully bonded network of about 2.3 g/cm³, which stands in for the glass. It has five N atoms near interface 1, but its band edges and permittivity are taken as the pure oxide's. Interface 1 has six Si–O and five Si–N bonds to the film, with one C adatom on three Si. Interface 2 has three C–Si and three C–O bonds to the film, with eight threefold N atoms in place of C. The cell is one of 48 networks that were annealed by switching bonds under a model of springs, with three H atoms on chosen sorts of site. The learned potential PET-MAD relaxed the lowest, and r²SCAN chose among eight for a low energy, a clean gap, a small field in the channel and a usual density. The cell was aged until 47 anneals and pushes with PET-MAD proposed nothing that r²SCAN put 0.01 eV lower. r²SCAN then relaxed its atoms and its period. A real interface has many local structures, and this is only one.", "method": "Plane-wave PAW DFT in our DFT code, with waves that fade out about a cutoff of 510 eV and end at 561, the one k-point (¼, ¼, ¼) and 0.01 eV of Gaussian smearing. A model of springs sketched routes for this step, with its possible partners and the sides from which they meet. PET-MAD and another learned potential followed those, and proposed 8 routes. The meta-GGA r²SCAN took a single point at each one's top, and relaxed the ends of the lowest 5, with all atoms free in a fixed lattice. It ran a climbing-image nudged elastic band of five inner images on 3 of them, and the one with about the lowest top is given, with a preference for the named bonds and for low ends. The screened hybrid HSE06 then relaxed that route's ends and band again. The values in the double range-separated hybrid HISS are single points on HSE06's structures. A charge's periodic images are removed by this study's own solution of Komsa and Pasquarello's model for layered dielectrics. A band edge is the bulk's in the same functional, lined up by the potential in its layer. Every functional's start, top and end were solved with a search for lower electronic states. This is one step at one site of one model, and another mechanism can be lower. The energies have no vibrations, tunnelling or temperature.", "known_errors": "Against 10 measured activation energies of H₂'s reaction with dangling bonds and of the H's loss, with zero-point terms, HSE06 was 0.35 eV off on average (16% of their size). That missed our marks, but beat predicting no change between like cases. The others' mean misses were: HISS 0.36 eV (17%), r²SCAN 0.39 eV (18%). At the Si and Ge of a channel, its barriers counted from H₂ in the gas were on average 0.33 eV too low (21%), and its energies to free an H atom 0.48 eV too high (18%). Some of the measured barriers count from H₂ dissolved in the oxide, which could move that first error by 0.1 eV (6%) either way. Those are all in Si, SiGe, SiC or SiO₂, and no other material's, passivant's or step's energy was checked. In 162 cases drawn at random, a wider search from another seed found a top over 0.1 eV lower in r²SCAN for 11, by up to 1.05 eV (65% of its barrier). In 124 cases, VASP's r²SCAN barrier on the same structures differed by 0.01 eV on average (0.9%).", "conventions": "The reaction energy is the end's less the start's. Each is this route's own local minimum, with the reactants or the products side by side, and their lowest form can lie well under it. Atoms keep their numbers in the clean stack, but for added ones and the site's own H, which follow those, and z runs across the layers. Each near atom is given in one periodic image, so a bond may cross the cell's edge. An IAO charge is an atom's charge in our DFT code's intrinsic atomic orbitals. This thin cell's gap is wider than the bulk's, so it can hold a carrier on atoms that it would leave in a thick layer.", "bonds_in_HSE06": {"broken": ["Si201–H284", "Si212–H284"], "formed": ["Si201–Si212", "O258–H284", "O265–H284"]}, "barrier_eV": {"HSE06": 2.54, "HISS": 2.78, "r²SCAN": 2.56}, "reverse_barrier_eV": {"HSE06": 2.06, "HISS": 2.16, "r²SCAN": 1.97}, "reaction_energy_eV": {"HSE06": 0.47, "HISS": 0.62, "r²SCAN": 0.59}, "agreement_of_the_functionals": {"spread_of_the_barrier": "0.24 eV, or 9% of HSE06's barrier", "all_give_the_reaction_energy_one_sign": true}, "paths": {"HSE06": {"distance_along_it_angstrom": [0.0, 0.84, 1.75, 2.58, 3.13, 4.0, 4.74], "uncorrected_energy_eV": [0.0, 0.43, 2.54, 1.41, 1.17, 0.56, 0.47], "lengths_angstrom": {"Si201–Si212": [3.33, 3.3, 3.0, 2.69, 2.61, 2.59, 2.55], "Si201–H284": [1.63, 1.69, 1.72, 2.18, 2.24, 2.27, 2.31], "Si212–H284": [1.82, 1.62, 1.93, 2.42, 2.71, 3.21, 3.29], "O258–H284": [2.39, 2.09, 1.23, 0.97, 0.97, 1.04, 1.08], "O265–H284": [3.16, 2.91, 2.61, 2.35, 1.92, 1.41, 1.32]}}, "r²SCAN": {"distance_along_it_angstrom": [0.0, 0.92, 1.77, 2.54, 3.27, 4.06, 4.87], "uncorrected_energy_eV": [0.0, 0.56, 2.56, 1.58, 1.23, 0.69, 0.59], "lengths_angstrom": {"Si201–Si212": [3.32, 3.27, 3.0, 2.73, 2.61, 2.59, 2.55], "Si201–H284": [1.63, 1.69, 1.73, 2.17, 2.25, 2.27, 2.33], "Si212–H284": [1.82, 1.61, 1.94, 2.4, 2.8, 3.23, 3.3], "O258–H284": [2.39, 2.03, 1.23, 0.97, 0.97, 1.05, 1.11], "O265–H284": [3.14, 2.87, 2.6, 2.39, 1.83, 1.39, 1.28]}}}, "hydrogen's_vibrations_in_r²SCAN": {"moving_atoms_with_all_others_held": ["H284"], "harmonic_modes_per_cm": {"start": [812, 949, 1613], "top": ["1308i", 734, 1740], "end": [1230, 1327, 1530]}, "zero_point_energy_to_add_eV": {"barrier": {"H": -0.056, "D": -0.04}, "reverse_barrier": {"H": -0.1, "D": -0.071}, "reaction_energy": {"H": 0.044, "D": 0.031}}}, "rates": {"about": "Estimates as (kT/h) exp(−barrier/kT), with any zero-point term above, and with no entropy or tunnelling. They are for atoms that already lie as at that end, so the supply of a reactant isn't in them. A barrier under 0.15 eV has none, nor has a path with no top between its ends, or an end that is held or that lies over a dip. The isotope ratio is from the harmonic partition functions of the modes above. An error of 0.1 eV is a factor of 18 at 125 °C, and of 6 at 400 °C.", "forward at 125 °C": {"log10_per_second": {"HSE06": -18.5, "HISS": -21.6, "r²SCAN": -18.8}, "spread_in_decades": 3.1, "rate_over_that_with_D_for_every_moving_H": 1.7}, "forward at 400 °C": {"log10_per_second": {"HSE06": -5.5, "HISS": -7.2, "r²SCAN": -5.6}, "spread_in_decades": 1.7, "rate_over_that_with_D_for_every_moving_H": 1.5}, "reverse at 125 °C": {"log10_per_second": {"HSE06": -11.9, "HISS": -13.2, "r²SCAN": -10.8}, "spread_in_decades": 2.4, "rate_over_that_with_D_for_every_moving_H": 2.3}, "reverse at 400 °C": {"log10_per_second": {"HSE06": -1.5, "HISS": -2.3, "r²SCAN": -0.9}, "spread_in_decades": 1.4, "rate_over_that_with_D_for_every_moving_H": 1.7}}, "electrons_in_HSE06": {"gap of 4H-SiC, eV": 3.13, "start": {"iao_charges": {"H284": -0.26, "Si201": 1.74, "Si212": 1.81, "O258": -0.92}, "localised orbitals over the valence edge of 4H-SiC": [{"eV": 2.48, "spin": "both", "filling": 0.0, "largest_shares": {"H284": 0.27, "Si212": 0.23, "Si201": 0.17, "O240": 0.06}}]}, "top": {"iao_charges": {"H284": 0.21, "Si201": 1.55, "Si212": 1.5, "O258": -0.83}, "localised orbitals over the valence edge of 4H-SiC": [{"eV": -2.67, "spin": "both", "filling": 1.0, "largest_shares": {"H284": 0.09, "Si201": 0.07, "O258": 0.06, "Si212": 0.05}}, {"eV": 2.21, "spin": "both", "filling": 0.0, "largest_shares": {"Si201": 0.37, "H284": 0.18, "Si212": 0.1, "O272": 0.07}}]}, "end": {"iao_charges": {"H284": 0.39, "Si201": 1.34, "Si212": 1.46, "O258": -0.8}, "localised orbitals over the valence edge of 4H-SiC": [{"eV": -2.88, "spin": "both", "filling": 1.0, "largest_shares": {"Si201": 0.11, "Si212": 0.08, "O227": 0.04, "O259": 0.04}}]}}, "ends_in_HSE06": {"start": [{"atom": "H284", "bonds_angstrom": {"Si201": 1.626, "Si212": 1.824}, "bond_angles_degrees": [149.8]}, {"atom": "Si201", "bonds_angstrom": {"O258": 1.582, "O266": 1.584, "O272": 1.596, "H284": 1.626}, "bond_angles_degrees": [96.6, 102.2, 107.6, 115.3, 115.9, 116.7]}, {"atom": "Si212", "bonds_angstrom": {"O259": 1.573, "O227": 1.584, "O240": 1.589, "H284": 1.824}, "bond_angles_degrees": [95.0, 100.6, 110.0, 113.3, 116.6, 117.8]}, {"atom": "O258", "bonds_angstrom": {"Si201": 1.582, "Si209": 1.612}, "bond_angles_degrees": [137.5]}], "end": [{"atom": "H284", "bonds_angstrom": {"O258": 1.078, "O265": 1.324}, "bond_angles_degrees": [167.2]}, {"atom": "Si201", "bonds_angstrom": {"O266": 1.602, "O272": 1.634, "O258": 1.729, "Si212": 2.553}, "bond_angles_degrees": [95.1, 98.6, 98.8, 112.9, 112.9, 129.2]}, {"atom": "Si212", "bonds_angstrom": {"O227": 1.621, "O240": 1.634, "O259": 1.639, "Si201": 2.553}, "bond_angles_degrees": [101.7, 104.8, 108.4, 110.5, 115.1, 116.1]}, {"atom": "O258", "bonds_angstrom": {"H284": 1.078, "Si209": 1.677, "Si201": 1.729}, "bond_angles_degrees": [108.7, 115.1, 135.7]}]}, "near_atoms_in_HSE06_angstrom": {"start": {"H284": [-1.29, 0.59, -0.15], "O258": [0.36, -1.11, -0.51], "Si201": [-1.06, -0.71, -1.09], "Si212": [-0.68, 1.73, 1.14], "O259": [-0.03, 0.71, 2.14], "O265": [-0.61, -1.78, 1.83], "Si209": [1.78, -1.61, -1.09], "O266": [-0.83, -0.06, -2.52], "O240": [0.29, 2.81, 0.49], "Si200": [0.3, -0.8, 2.72], "O272": [-2.19, -1.84, -0.99], "O256": [2.73, -0.37, -1.5], "O262": [2.44, -2.28, 0.26], "O227": [-2.11, 2.31, 1.5], "O229": [1.86, -1.01, 2.51], "O276": [-3.16, 0.02, 1.85], "Si213": [3.06, -1.44, 1.54], "O273": [1.47, -2.42, -2.45], "Si191": [-1.63, -2.97, 2.2], "Si216": [-3.56, 1.53, 1.43], "Si199": [-0.79, -0.23, -4.13], "O279": [-2.05, -3.7, 0.84], "Si214": [-2.73, -3.34, -0.56], "O239": [-4.0, 1.7, -0.1], "Si215": [0.14, 4.48, 0.43], "O225": [-3.8, 0.48, -2.4], "O244": [-0.11, 4.96, 1.93]}, "top, those over 0.1 Å from the start": {"H284": [0.0, 0.0, 0.0], "Si201": [-1.19, -0.6, -1.09], "Si212": [-0.66, 1.56, 0.93], "O240": [0.29, 2.75, 0.39], "O227": [-2.07, 2.2, 1.35], "O239": [-4.08, 1.64, -0.09], "O244": [-0.09, 4.86, 1.93]}, "end, those over 0.1 Å from the start": {"H284": [-0.02, -1.72, 0.51], "O258": [0.17, -1.36, -0.48], "Si201": [-1.2, -0.43, -1.0], "Si212": [-0.83, 1.46, 0.67], "O259": [-0.15, 0.67, 1.93], "O265": [-0.37, -1.9, 1.78], "O266": [-0.71, -0.07, -2.48], "O240": [0.13, 2.68, 0.17], "Si200": [0.33, -0.68, 2.67], "O272": [-2.32, -1.62, -0.98], "O256": [2.51, -0.28, -1.4], "O262": [2.34, -2.22, 0.33], "O227": [-2.19, 2.19, 1.19], "O229": [1.91, -0.79, 2.49], "Si216": [-3.62, 1.46, 1.38], "O279": [-2.13, -3.51, 0.8], "Si214": [-2.82, -3.15, -0.6], "O239": [-4.31, 1.57, -0.07], "Si215": [0.08, 4.33, 0.35], "O244": [-0.1, 4.66, 1.92]}}, "other_routes_in_r²SCAN": ["Its top lies 0.00 eV over the given one's, and in it Si212–H284 doesn't change as named.", "Its top lies 0.14 eV over the given one's."], "run_times": ["r²SCAN relaxation in our DFT code (283 atoms): 42 s on 16 vCPUs (AMD EPYC).", "r²SCAN single point with a search for lower states in our DFT code, 4 runs (283 atoms): 96 to 310 s each on 16 vCPUs (AMD EPYC).", "sketches of the reaction's routes from a model of springs: 5 s on 2 vCPUs (AMD EPYC).", "searches for saddles and their ends with a learned potential, and not DFT (283 atoms): 31 s on one shared H100.", "r²SCAN single point in our DFT code, 8 runs (283 atoms): 35 to 96 s each on 16 vCPUs (AMD EPYC, AMD EPYC 9755, Intel Xeon).", "r²SCAN relaxation of a reaction's end in our DFT code, 9 runs (283 atoms): 77 to 204 s each on 16 vCPUs (AMD EPYC, AMD EPYC 9R45, Intel Xeon).", "search of the reaction's routes with the learned potential PET-MAD (283 atoms): 1,110 s on 16 vCPUs (Intel Xeon).", "r²SCAN relaxation of a reaction's end in our DFT code, 2 runs (283 atoms): 11 to 12 s each on one H100.", "r²SCAN elastic band in our DFT code, 3 runs (283 atoms): 643 to 1,739 s each on 16 vCPUs (AMD EPYC, Intel Xeon).", "HSE06 relaxation in our DFT code (283 atoms): 272 s on 16 vCPUs (AMD EPYC).", "HSE06 single point with a search for lower states in our DFT code (283 atoms): 34 s on one H100.", "HSE06 relaxation of a reaction's end in our DFT code, 2 runs (283 atoms): 243 to 434 s each on 16 vCPUs (AMD EPYC, Intel Xeon).", "HSE06 elastic band in our DFT code (283 atoms): 1,299 s on 32 vCPUs (AMD EPYC).", "HSE06 single point with a search for lower states in our DFT code, 3 runs (283 atoms): 416 to 1,530 s each on 32 vCPUs (AMD EPYC, Intel Xeon).", "HISS single point with a search for lower states in our DFT code, 3 runs (283 atoms): 512 to 1,422 s each on 32 vCPUs (AMD EPYC, Intel Xeon).", "HISS single point with a search for lower states in our DFT code (283 atoms): 56 s on one H200.", "r²SCAN displacements of hydrogen in our DFT code, 3 runs (283 atoms): 119 to 265 s each on 16 vCPUs (AMD EPYC, AMD EPYC 9755)."]}